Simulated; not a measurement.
{"formula": "Cs2Ag2Cd", "space_group": "R-3m", "property": "optical response and colour of a metal", "method": {"name": "r²SCAN+rVV10", "program": "dft", "known_error": "In our tests on 21 metals, its reflectance near 633 nm missed the measured one by 4 percentage points in the median, but by 19 to 28 in copper, TiN and AuAl₂, and in an earlier test by 38 in VN."}, "notes": ["The spectrum is that of independent particles, without local fields or spin–orbit coupling. The free electrons' damping isn't calculated, but taken as 0.1 eV. The transitions between bands are smeared by 0.1 eV, and their lifetimes, which would smooth peaks and dips, are left out.", "r²SCAN+rVV10 puts the filled d bands of Ag too high, so any transitions from them begin too low, in a true metal by some tenths of an eV. Local fields would change ε most for light polarised perpendicular to its layers."], "caution": "Some of these results are doubtful; see the notes after them.", "values": {"unscreened_plasma_energy_of_free_electrons_eV": null, "reflectance_percent": null, "colour_CIELAB": null}, "structure": {"cell": {"a": 4.863, "c": 33.589}, "sites": [["Cs", "6c", 0, 0, 0.4248], ["Ag", "6c", 0, 0, 0.3231], ["Cd", "3a", 0, 0, 0]], "relaxed_in": "r²SCAN+rVV10", "starting_structure": "a guess, made by putting other elements into another crystal's structure, and relaxing or resizing it with learned potentials"}, "ground_state": {"method": "r²SCAN+rVV10", "program": "dft", "energy_above_hull_meV_per_atom": 31, "magnetic_order": "ferromagnetic", "kind_of_order_is_decided_in_this_method": false}, "notes_on_the_results": {"notes": ["The DFT code's run for the spectrum lost most of the crystal's weak moments, so these figures aren't those of its magnetic state. They aren't given as values.", "The free electrons' plasma energy is 3.54 eV (4.0 across c and 2.2 along c). The plasmon is given for light polarised across c, where the crystal conducts best. With the transitions between bands, the lowest plasmon lies at 3.69 eV, where that polarisation's ε₁ rises through zero and ε₂, with the free electrons' part, is 0.77. By axis, the lowest plasmons are: 3.69 eV across c and 7.13 eV (a zero at 1.40 eV is too damped) along c.", "The transitions between bands give a mean ε₂ of 58 at 0.5 eV, 8.8 at 1 eV, 1.9 at 2 eV, 1.5 at 3 eV and 1.7 at 5 eV. Up to 8 eV, it has local peaks of 2.7 at 4.3 eV and 1.4 at 6.6 eV. For light polarised across c, their ε₂ is already over 1 at 0.3 eV, the lowest energy that is looked at, so no onset is given. But it falls under 1 higher up. Counting only energies below 5 eV, it stays there longest from 3.00 eV, and that stretch ends at 3.99 eV. It stays under 1 from the plasmon up to 3.99 eV, which is a clear window of 0.29 eV.", "At 633 nm (1.96 eV) the mean ε is −4.1 + 2.1i, so that −ε₁/ε₂ is 1.9, and a flat surface reflects 62%, as a mean over polarisations. By axis, ε is −7.2 + 1.8i across c and 2.1 + 2.8i along c. By axis it reflects 86% across c and 15% along c, a contrast of 71 points.", "It reflects 50% at 450 nm, 60% at 550 nm and 62% at 650 nm. In daylight that is a lightness L* of 82, with a* = −1 (red is positive and green negative) and b* = 10 (yellow is positive and blue negative), for a chroma of 10.", "An opaque piece absorbs 36% of sunlight (AM1.5G), and a free film 10 nm thick, with its ε averaged over directions, would pass 79% of daylight.", "A sphere of it in water, far smaller than the wavelength, has a cross-section for absorption, in μm² for each μm³, of 74 from 400 to 700 nm and 9.4 from 700 to 1350 nm, as means over photon energy. Between 0.5 and 5 eV its most prominent peak is at 2.47 eV, where it is 156 and ε is −3.5 + 1.2i for the polarisation that absorbs most. The sphere's plasmon needs ε₁ near −3.5 and a small ε₂.", "From 800 to 2500 nm the transitions between bands give a mean ε₂ of 16. Within that range their ε₂ is 58 at 0.5 eV, 24 at 0.75 eV, 8.8 at 1 eV, 4.1 at 1.25 eV and 2.6 at 1.5 eV.", "From 2.87 eV to 3.13 eV the crystal is hyperbolic: ε₁ is negative for one polarisation and positive for another, and in both larger in size than ε₂. The loss matters least at 2.96 eV, where ε is −1.7 + 1.1i across c and 2.6 + 2.5i along c. Its lower end is set by the positive ε₁, and just beyond it ε is 2.4 + 2.4i along c. Its upper end is set by the positive ε₁, and just beyond it ε is 2.8 + 2.8i along c.", "The remaining notes are on the crystal's structure and ground state.", "The magnetic order is undecided, since no order with opposed spins was tried. DFT often gives a metal weak moments that the real one lacks, so this one's may not be real."]}, "run_times": {"this_property": ["r²SCAN+rVV10 single point with independent-particle optics (5 atoms, 400 k-points, 60 empty bands, k·p interpolation between the k-points, spin-polarised): 72 min on 4 vCPUs (Intel Xeon)."]}}